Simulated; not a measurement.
{"formula": "K4Ti4OBr12", "space_group": "C2/m", "property": "a calculation that gave no result", "of": {"calculation": "a fit to the energies of spin orders", "settings": {"transition": "Néel"}}, "method": {"name": "a fit to the energies of spin orders, for the crystal as relaxed in r²SCAN+U+rVV10 (U = 1.4 eV on Ti)", "program": "The DFT code for the ground state"}, "notes": ["The remaining notes are on the crystal's structure and ground state.", "The crystal's structure is within 0.1 Å of space group I4/m.", "In our tests on five chlorides and bromides, the gap in r²SCAN with a U was up to 1.5 eV too narrow.", "r²SCAN+U+rVV10 can choose the wrong magnetic order, or give one to a crystal that really has none.", "A U can give moments to a compound with one d electron that really has none, as it does the metal SrVO₃, and VO₂, whose ions really pair."], "structure": {"cell": {"a": 18.14, "b": 7.374, "c": 12.804, "beta": 135.04}, "sites": [["K", "4i", 0.1864, 0, 0.7736], ["K", "4i", 0.4151, 0, 0.6001], ["Ti", "4i", 0.0346, 0, 0.1906], ["Ti", "4i", 0.1563, 0, 0.1264], ["O", "2a", 0, 0, 0], ["Br", "4i", 0.0618, 0, 0.419], ["Br", "4i", 0.356, 0, 0.291], ["Br", "8j", 0.1165, 0.2456, 0.9397], ["Br", "8j", 0.1805, 0.2451, 0.2994]], "relaxed_in": "r²SCAN+U+rVV10 (U = 1.4 eV on Ti)", "starting_structure": "a guess, made by putting other elements into another crystal's structure, and relaxing or resizing it with learned potentials"}, "ground_state": {"method": "r²SCAN+U+rVV10", "program": "dft", "energy_above_hull_meV_per_atom": 0, "magnetic_order": "antiferromagnetic"}, "notes_on_the_results": {"notes": ["The calculation in r²SCAN+U+rVV10 (U = 1.4 eV on Ti) gave no ordering temperature. The couplings were to be fitted to the energies of collinear orders. 12 runs were made, in cells of up to 42 atoms, of which 3 are left out, for moments that changed their sizes or directions. The k-meshes have 12 to 18 points. That leaves too few to fix the couplings, so there are no values. Spins that turn over or change size with their order don't follow a Heisenberg model.", "The remaining notes are on the crystal's structure and ground state.", "Against the structure on which the magnetic orders were first compared, the lowest one's relaxation shifts atoms by up to 0.10 Å."]}, "run_times": {"this_calculation": ["r²SCAN+U+rVV10 single point, 12 runs (spin-polarised): from 8 s (21 atoms, 18 k-points) to 55 s (42 atoms, 12 k-points) on 16 vCPUs (Intel Xeon), summing to 4.5 min."]}}